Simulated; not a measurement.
{"formula": "MoF5", "space_group": "C2/m", "property": "relaxed structure and ground state", "method": {"name": "PBE", "program": "dft", "in_general": "The crystal is relaxed with density functional theory in a plane-wave PAW code, using PBE, a GGA functional, with spin. DFT starts from a learned potential's guess (PET-MAD or PET-OMat) where that lies near the starting structure, and from the starting structure too where the guess goes far. A few collinear magnetic orders are tried wherever a moment survives, and the relaxation keeps the starting symmetry unless such an order lowers it. All this is at 0 K, for perfectly ordered crystals, without zero-point energy, spin–orbit coupling, a Hubbard U or long-range dispersion forces."}, "caution": "Some of these results are doubtful; see the notes after them.", "values": {"volume_Å3_per_atom": 19.79, "density_g_per_cm3": 2.67, "formation_energy_eV_per_atom": -2.486, "band_gap_eV": 0.37, "least_direct_gap_eV": 0.39, "magnetic_order": "ferrimagnetic", "net_spin_moment_μB_per_formula_unit": 0.0, "largest_atomic_spin_moment_μB": 0.44}, "structure": {"cell": {"a": 10.497, "b": 14.817, "c": 6.118, "beta": 86.77}, "sites": [["Mo", "4g", 0, 0.1976, 0], ["Mo", "4i", 0.2531, 0, 0.7714], ["F", "4i", 0.1531, 0, 0.5366], ["F", "4i", 0.2998, 0, 0.0545], ["F", "8j", 0.0731, 0.1769, 0.2592], ["F", "8j", 0.1146, 0.2847, 0.8967], ["F", "8j", 0.127, 0.0993, 0.8852], ["F", "8j", 0.1356, 0.4105, 0.3292]], "relaxed_in": "PBE", "starting_structure": "a calculated one from the Materials Project", "before_relaxation": {"space_group": "C2/m", "cell": {"a": 9.505, "b": 14.109, "c": 5.052, "beta": 96.62}, "sites": [["Mo", "4g", 0, 0.2069, 0], ["Mo", "4i", 0.2596, 0, 0.7422], ["F", "4i", 0.1328, 0, 0.4434], ["F", "4i", 0.3372, 0, 0.0886], ["F", "8j", 0.1055, 0.1878, 0.3192], ["F", "8j", 0.1186, 0.2966, 0.8807], ["F", "8j", 0.1272, 0.1024, 0.8696], ["F", "8j", 0.1272, 0.4053, 0.3667]]}}, "notes_on_the_results": {"notes": ["Relaxed MoF₅: space group C2/m, 24 atoms in the primitive cell, 19.79 Å³ per atom, 2.67 g/cm³", "Neighbours: Mo1 has 6 F (2 at 1.83, 2 at 1.85 and 2 at 2.07 Å) [MoF₆ octahedron, uneven bonds, angles 83 to 97°]. Mo2 has 6 F (2 at 1.83, 2 at 1.85 and 2 at 2.07 Å) [MoF₆ octahedron, uneven bonds, angles 83 to 97°]. F1, F2, F3, F4 and F6 have 1 Mo at 1.83 to 1.85 Å. F5 has 2 Mo at 2.07 Å (180° apart).", "The strongest bonds, judged by their lengths, form separate Mo₄F₂₀ groups, and the shortest contact between those is F–F at 3.24 Å.", "DFT ends in this structure from a learned potential's guess, which lay near the starting structure.", "Formation energy: −2.486 eV per atom, from bcc Mo (space group Im-3m) and F₂ molecules.", "Magnetism: ferrimagnetic, with no net moment. Its opposed Mo moments are equal, as in an antiferromagnet, and it counts as ferrimagnetic only because no symmetry relates their sites. Spins are opposed in all of the Mo1–Mo2 pairs at 4.14 Å and in all at 5.40 Å. The pairs that F bridges at over 140° are Mo–F–Mo at 4.14 Å (180°), all opposed. The moments within atomic spheres, whose radii are about 0.4 of each atom's shortest bond and so grow with it, are Mo1 0.44, Mo2 −0.44, F4 0.06, F6 −0.06 μB.", "No state is clearly lower than this one, of those found from 28 collinear starts. On the structure relaxed from parallel spins, rougher runs with fewer k-points give the states these energies in meV per Mo, by the share of pairs that are opposed: all of Mo1–Mo2 at 4.15 Å, none at 5.41 Å and all of Mo2–Mo2 at 5.98 Å, −42; all of Mo1–Mo2 at 4.15 Å, none at 5.41 Å and none of Mo2–Mo2 at 5.98 Å, −42; all of Mo1–Mo2 at 4.15 Å, half at 5.41 Å and none of Mo2–Mo2 at 5.98 Å, −42; this order (all of Mo1–Mo2 at 4.15 Å, all at 5.41 Å and none of Mo2–Mo2 at 5.98 Å), −42; parallel, 0. With each relaxed and with the full k-points, this state lies 43 meV per Mo below parallel spins. The order that is lowest in the list has no final run to set against this one, so the pattern of the opposed spins is in doubt. The list leaves out further states, from −42 up. In the list, the state at 0 is a metal.", "Band gap (PBE): 0.37 eV, from the top of the valence bands at Γ in the spin of the negative moments to the bottom of the conduction bands at Γ in the other. The least direct gap within one spin is 0.39 eV, at the zone-boundary point k = (0.5, 0.5, 0.5). Here k is in the reciprocal axes of the conventional cell."], "on_the_method": {"caveats": ["The order that is lowest in the list has no final run to set against this one, so the pattern of the opposed spins is in doubt.", "Its layers, chains or molecules are all but unbound in this functional, so its volume probably depends on where the relaxation stopped."]}}, "run_times": {"this_calculation": ["PBE single point, 4 runs (24 atoms): from 9 s (45 k-points, light settings) to 13 s (36 k-points, spin-polarised) on 4 vCPUs (AMD EPYC), summing to 45 s.", "PBE single point, 30 runs (spin-polarised, light settings): from 5 s (24 atoms, 45 k-points) to 34 s (48 atoms, 3×3×3 k-mesh) on 16 vCPUs, summing to 5.8 min.", "PBE relaxation, 7 runs (spin-polarised): from 10 s (24 atoms, 80 k-points, 2 steps) to 64 s (24 atoms, 120 k-points, 16 steps) on 16 vCPUs, summing to 4.2 min.", "PBE single point with band energies, 2 runs (24 atoms, 80 k-points, spin-polarised): 23 s (bands at 94 k-points) and 40 s (bands at 72 k-points) on 16 vCPUs.", "Together these used 3.0 vCPU-hours."]}}